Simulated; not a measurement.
{"formula": "Zr4CoAu", "space_group": "P4/mcc", "property": "Mössbauer parameters", "of": {"nucleus": "197Au"}, "method": {"name": "r²SCAN", "program": "dft", "known_error": "Those of linear gold(I) were 11 to 38% too small, and those of square-planar gold(III) up to 1.9 mm/s off, most of all where the measured one is near zero."}, "notes": ["Spin–orbit coupling is left out, which can move the gradients at and beside Au. In our tests it moved some heavy elements' by next to nothing, and Bi's in Bi₂Se₃ by over half.", "The line was fitted to shifts from −1.47 to +2.45 mm/s, so one outside that range may be further off.", "The remaining notes are on the crystal's structure and ground state.", "r²SCAN puts the magnetic metals Cr, Fe and Co too low in energy beside many of their compounds, so one that has been made can seem unstable, most of all where that element is among its competing phases."], "structure": {"cell": {"a": 6.566, "c": 5.514}, "sites": [["Zr", "8m", 0.148, 0.3205, 0], ["Co", "2a", 0, 0, 0.25], ["Au", "2c", 0.5, 0.5, 0.25]], "relaxed_in": "r²SCAN", "starting_structure": "a calculated one from the Alexandria database"}, "values": {"sites": {"Au": {"isomer_shift_mm_per_s": null, "quadrupole_splitting_mm_per_s": -0.2, "Vzz_1e21_V_per_m2": -1.89, "asymmetry": 0, "Vzz_axis": "along c (towards a neighbouring Au)"}}}, "ground_state": {"method": "r²SCAN", "program": "dft", "energy_above_hull_meV_per_atom": 67, "magnetic_order": "none"}, "notes_on_the_results": {"notes": ["The parameters are for atoms at rest. Velocities are for the γ ray of 77.3 keV. The splitting has the sign of eQVzz, for the ground level's tabulated quadrupole moment Q of +547 mb (Stone, IAEA, INDC(NDS)-0833, 2021).", "At Au the isomer shift comes out as +6.27 mm/s.", "At Au, a coarser mesh of k-points changes the quadrupole splitting by 0.01 mm/s.", "By Löwdin's projections in the DFT code, Au's d orbitals hold 9.52 electrons, and dxy + dx²−y² − (dxz + dyz)/2 − dz² is 0.00, with z along the axis of Vzz. These counts move charge from anions to cations, so they compare only between sites with like neighbours, and to about 0.03 electron. A positive imbalance makes Vzz more positive, but uneven p orbitals, which aren't counted, often outweigh it.", "The isomer shift is against a source in Pt, from the density at the nucleus by a straight line that is fitted to the measured shifts of 12 sites. It misses those by nearly a fifth of their range, so the shift isn't given as a value."]}, "run_times": {"this_property": ["r²SCAN single point with electric field gradients (12 atoms, 768 k-points): 86 s on 4 vCPUs (Intel Xeon).", "r²SCAN single point with electric field gradients on a coarser k-mesh as a check (12 atoms, 360 k-points): 35 s on 4 vCPUs (Intel Xeon).", "r²SCAN single point (12 atoms, 360 k-points): 31 s on 4 vCPUs (AMD EPYC).", "Together these used 10 vCPU-minutes."]}}